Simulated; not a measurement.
{"formula": "C18H18ClFeN", "space_group": "P-1", "property": "pair of antisites", "of": {"defect": "Cl and N on each other's sites", "charge": 0}, "method": {"name": "r²SCAN+rVV10 supercell, relaxed in a fixed cell", "program": "dft", "known_error": "It wasn't checked against measurement; in our tests larger cells changed it by up to 0.52 eV, and may change it by more where the two atoms aren't neighbours or leave their sites."}, "notes": ["Only the neutral defect was calculated, though in a crystal with a gap a charged one may cost less.", "The remaining notes are on the crystal's structure and ground state.", "In a crystal of molecules, the gap in r²SCAN+rVV10 was typically 35 to 45% narrower than by G₀W₀ in our tests."], "caution": "Some of these results are doubtful; see the notes after them.", "structure": {"cell": {"a": 7.979, "b": 10.107, "c": 10.292, "alpha": 116.68, "beta": 90.22, "gamma": 107.57}, "sites": [["N", "2i", 0.2484, 0.323, 0.447], ["H", "2i", 0.0078, 0.7368, 0.9462], ["H", "2i", 0.0699, 0.4964, 0.8112], ["H", "2i", 0.0367, 0.7388, 0.4669], ["H", "2i", 0.0478, 0.3644, 0.3517], ["H", "2i", 0.0954, 0.0224, 0.6051], ["H", "2i", 0.1418, 0.2292, 0.2273], ["H", "2i", 0.196, 0.544, 0.0338], ["H", "2i", 0.2368, 0.2727, 0.8744], ["H", "2i", 0.2218, 0.6056, 0.5278], ["H", "2i", 0.2543, 0.1621, 0.5176], ["H", "2i", 0.2641, 0.4333, 0.3133], ["H", "2i", 0.2995, 0.9905, 0.1057], ["H", "2i", 0.3678, 0.9252, 0.4871], ["H", "2i", 0.4103, 0.1803, 0.4006], ["H", "2i", 0.4335, 0.3446, 0.6807], ["H", "2i", 0.467, 0.8076, 0.2178], ["H", "2i", 0.4676, 0.8177, 0.9776], ["H", "2i", 0.4755, 0.4304, 0.076], ["Fe", "2i", 0.12, 0.8085, 0.2352], ["C", "2i", 0.022, 0.8221, 0.0602], ["C", "2i", 0.0324, 0.0521, 0.7022], ["C", "2i", 0.0588, 0.5958, 0.2313], ["C", "2i", 0.1074, 0.1827, 0.845], ["C", "2i", 0.1151, 0.7206, 0.379], ["C", "2i", 0.1445, 0.0334, 0.2922], ["C", "2i", 0.1767, 0.9553, 0.1445], ["C", "2i", 0.1719, 0.3389, 0.3291], ["C", "2i", 0.1997, 0.6172, 0.1498], ["C", "2i", 0.2733, 0.1752, 0.4185], ["C", "2i", 0.2848, 0.5936, 0.613], ["C", "2i", 0.2908, 0.8196, 0.3891], ["C", "2i", 0.3109, 0.4511, 0.5833], ["C", "2i", 0.3412, 0.7202, 0.7534], ["C", "2i", 0.3432, 0.7562, 0.2472], ["C", "2i", 0.4004, 0.447, 0.6994], ["C", "2i", 0.425, 0.7162, 0.8694], ["C", "2i", 0.4542, 0.5766, 0.8381], ["Cl", "2i", 0.3026, 0.8926, 0.7847]], "relaxed_in": "r²SCAN+rVV10", "starting_structure": "a measured one from the Crystallography Open Database"}, "values": {"energy_to_exchange_two_nearby_atoms_eV": null}, "ground_state": {"method": "r²SCAN+rVV10", "program": "dft", "energy_above_hull_meV_per_atom": 211, "magnetic_order": "none"}, "notes_on_the_results": {"notes": ["Those differ slightly, which adds to the error of any difference between the runs, and can by itself fail a check.", "Its energy isn't settled. Of the 59 atoms over 5.0 Å away, it moves 3 by more than the 0.5 Å that is allowed. The largest such move is H's 0.94 Å, so the supercell may be too small for it, or the crystal unstable. In a supercell of 156 atoms that repeats every 10.7 Å, the calculation gave 2.84 eV for the exchange of Cl–N (4.84 Å). A lone swap's energy in this crystal may be very different, so nothing here counts as a value. A learned potential (PET-OMat) gave DFT its first guess.", "The remaining notes are on the crystal's structure and ground state.", "Its volume ends 7% smaller than in the measured structure from which it began. The calculation leaves out thermal and zero-point expansion."]}, "run_times": {"this_property": ["Choice of a supercell: 2 s on 16 vCPUs (Intel Xeon).", "The learned potential PET-OMat, relaxations of a supercell with an antisite pair (156 atoms, 2 defect positions): 8.6 min on 16 vCPUs (Intel Xeon).", "r²SCAN+rVV10 relaxation in a fixed cell, 8 runs (156 atoms, 6 k-points): from 71 s (spin-polarised, 10 steps) to 3.9 min (37 steps) on 16 vCPUs, summing to 14 min.", "r²SCAN+rVV10 single point, 13 runs: from 12 s (78 atoms, 24 k-points) to 92 s (156 atoms, 6 k-points, spin-polarised) on 16 vCPUs, summing to 8.4 min.", "r²SCAN+rVV10 single point, 2 runs (156 atoms, 6 k-points, spin-polarised): 2.1 to 2.6 min each on 16 vCPUs (AMD EPYC).", "Together these used 9.6 vCPU-hours.", "Its runs, timed or not, include those on the perfect crystal."]}}